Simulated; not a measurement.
{"material": "amorphous Mg₀.₈Si₀.₂O₀.₈₇N₀.₂₂ on 4H-SiC", "family": "amorphous insulators on GaN and silicon carbide", "design": {"channel": "4H-SiC", "host": "Mg", "guest": "Si", "share": 0.2, "nitrogen": 0.2}, "what": "one cell of amorphous Mg₀.₈Si₀.₂O₀.₈₇N₀.₂₂", "formula": "Mg51N14O56Si13", "method": "Quenched from the melt with the learned potential PET-MAD, which also gave the vibrations, and relaxed with its cell in r²SCAN (our DFT code). The gap with vibrations is from one snapshot, so its difference from the gap at rest is noisy. A gap is at Γ. It passes over one filled level for every 20 anions, and up to as many empty ones that are spread over fewer than ten atoms. The optical permittivity is from r²SCAN in VASP.", "check_against_measurements": {"summary": "Barriers for holes were compared with 18 photoemission values from three groups, mostly of simple oxides on GaN. A change of insulator within one group's values was 0.63 eV off, against 1.03 eV for predicting no change, but among the metal oxides alone it was hardly better than predicting no change. Barriers for electrons failed the same check (1.6 eV off, no better than no change), and oxynitrides, the interface's own dipole and the other properties are unchecked.", "properties": {"barrier for holes": {"bar": "missed, with an error in a change of 0.63 eV, where 0.5 was allowed and predicting no change gives 1.03", "least_change_taken_as_resolved": "0.65 eV"}}, "failed": {"barrier for electrons": "an error in a change of 1.63 eV, against a bar of 0.50 and 1.60 for predicting no change"}}, "known_limit": "Against 12 measured cases on GaN and SiC, ten of this method's conduction edges were within about 0.8 eV, as often high as low. MgO's was about 3 eV too low, and that of an oxide of Al and Ti 1.5 eV too high. So a change in the barrier for electrons between insulators was no better than predicting none.", "caveats": ["By our own rule, a cell is partly crystallised if its cations' strongest Bragg peak is over half a perfect crystal's. Glassy ones have 0.15 to 0.4 of it, and some lie between.", "The hybrid's gaps of these glasses can miss those of real films by about 2 eV either way. Silica's is 9.9 eV against a measured 8.9 (Afanas'ev and Stesmans, 2000), and MgO's barriers on GaN are 2.3 eV for holes and 0.1 for electrons, against a measured 1.2 and 2.8 (Supardan and colleagues, 2019)."], "quench_ps": 14.1, "partly_crystallised": false, "density_g_cm3": 2.769, "optical_permittivity_zz": 2.984, "gap_ev": {"r2scan": 2.887, "hse06": 3.747, "dielectric_dependent_pbe0": 5.176, "dielectric_dependent_pbe0_with_vibrations": 4.886}, "cations": {"Mg": {"anions_around": 4.549, "median_bond_angstrom": 2.045}, "Si": {"anions_around": 4.0, "median_bond_angstrom": 1.654}}, "largest_force_left_ev_angstrom": 0.016, "structure_from_learned_potential": {"lattice_angstrom": [[11.727, 0.0, 0.0], [0.0, 11.727, 0.0], [0.0, 0.0, 11.727]], "sites_fractional": [["O", 0.5979, 0.1034, 0.6434], ["O", 0.3262, 0.7015, 0.8431], ["O", 0.9491, 0.1995, 0.2917], ["Mg", 0.2788, 0.8779, 0.6254], ["O", 0.6352, 0.8015, 0.604], ["Mg", 0.0167, 0.3413, 0.9291], ["Mg", 0.9303, 0.3755, 0.6323], ["Si", 0.6426, 0.0961, 0.154], ["Si", 0.1696, 0.0392, 0.7827], ["O", 0.1372, 0.7983, 0.9711], ["O", 0.7276, 0.1778, 0.4537], ["Mg", 0.8909, 0.6634, 0.4662], ["Mg", 0.5981, 0.913, 0.2829], ["O", 0.6085, 0.3631, 0.8682], ["Mg", 0.5242, 0.3512, 0.5034], ["Mg", 0.4905, 0.898, 0.536], ["O", 0.9565, 0.2913, 0.7682], ["Mg", 0.2924, 0.8462, 0.918], ["O", 0.5005, 0.6288, 0.1522], ["Mg", 0.4137, 0.1056, 0.3583], ["Mg", 0.8728, 0.2903, 0.1152], ["O", 0.717, 0.2203, 0.1373], ["O", 0.3265, 0.5066, 0.6836], ["O", 0.3061, 0.4261, 0.2015], ["O", 0.0836, 0.9715, 0.309], ["Mg", 0.5881, 0.2946, 0.2381], ["N", 0.9475, 0.3695, 0.4644], ["O", 0.7799, 0.5219, 0.7548], ["Mg", 0.4892, 0.4755, 0.7743], ["O", 0.3495, 0.9989, 0.5193], ["O", 0.3263, 0.6404, 0.3289], ["O", 0.1237, 0.3479, 0.0783], ["Mg", 0.673, 0.4414, 0.0123], ["Si", 0.0805, 0.7466, 0.562], ["Mg", 0.9126, 0.6282, 0.7038], ["O", 0.0584, 0.0755, 0.7047], ["O", 0.1257, 0.8808, 0.5247], ["N", 0.6441, 0.8584, 0.8292], ["Si", 0.0321, 0.0755, 0.0185], ["Mg", 0.4176, 0.4947, 0.0839], ["Si", 0.4252, 0.714, 0.3894], ["Si", 0.5611, 0.7981, 0.7306], ["Mg", 0.9801, 0.879, 0.3983], ["N", 0.4289, 0.3022, 0.6816], ["O", 0.1745, 0.3118, 0.8524], ["Mg", 0.6845, 0.024, 0.7672], ["Mg", 0.3932, 0.492, 0.3342], ["N", 0.6134, 0.9733, 0.444], ["O", 0.5439, 0.3837, 0.1039], ["O", 0.983, 0.953, 0.0581], ["N", 0.9419, 0.7732, 0.6042], ["N", 0.0701, 0.6528, 0.4503], ["Mg", 0.7957, 0.3513, 0.8318], ["O", 0.4412, 0.8674, 0.7009], ["Mg", 0.819, 0.5935, 0.9152], ["N", 0.855, 0.4288, 0.9903], ["Mg", 0.8144, 0.8283, 0.7812], ["Mg", 0.1632, 0.4642, 0.7491], ["Mg", 0.7638, 0.135, 0.9777], ["Si", 0.6191, 0.1039, 0.4993], ["O", 0.2004, 0.7798, 0.2002], ["O", 0.504, 0.184, 0.4731], ["Mg", 0.2065, 0.9902, 0.4248], ["O", 0.119, 0.3483, 0.3044], ["N", 0.9349, 0.1742, 0.9863], ["O", 0.392, 0.7532, 0.5187], ["Mg", 0.8161, 0.7577, 0.2078], ["O", 0.2469, 0.1427, 0.3595], ["O", 0.8462, 0.9851, 0.7425], ["O", 0.3868, 0.485, 0.9133], ["Mg", 0.9608, 0.9553, 0.6224], ["Mg", 0.1375, 0.6741, 0.0826], ["N", 0.3673, 0.3977, 0.4649], ["O", 0.1807, 0.7184, 0.6585], ["Mg", 0.1031, 0.1326, 0.2713], ["Mg", 0.3527, 0.6708, 0.6785], ["O", 0.0216, 0.5111, 0.6696], ["Si", 0.3287, 0.3877, 0.6042], ["O", 0.4088, 0.8905, 0.0349], ["Mg", 0.9687, 0.8035, 0.9879], ["O", 0.2989, 0.6256, 0.0536], ["Mg", 0.233, 0.2944, 0.4274], ["Si", 0.6313, 0.659, 0.1232], ["Mg", 0.9231, 0.5332, 0.1351], ["Mg", 0.1641, 0.6642, 0.3118], ["Mg", 0.1076, 0.72, 0.8211], ["N", 0.7587, 0.5636, 0.5199], ["O", 0.1348, 0.1038, 0.1129], ["O", 0.756, 0.3461, 0.6323], ["O", 0.8357, 0.7876, 0.3664], ["Mg", 0.9075, 0.1327, 0.7929], ["O", 0.4553, 0.8212, 0.3065], ["O", 0.1321, 0.0709, 0.9131], ["O", 0.7257, 0.6077, 0.2156], ["O", 0.6547, 0.7991, 0.1332], ["Mg", 0.8287, 0.0865, 0.3557], ["Mg", 0.6736, 0.5462, 0.361], ["O", 0.5228, 0.6614, 0.7248], ["Mg", 0.3326, 0.26, 0.82], ["Mg", 0.7729, 0.3362, 0.4572], ["Si", 0.9744, 0.3333, 0.3327], ["Mg", 0.4359, 0.0577, 0.0614], ["Si", 0.1685, 0.4201, 0.1861], ["O", 0.5304, 0.6224, 0.4065], ["Mg", 0.3686, 0.7561, 0.1569], ["O", 0.7297, 0.0151, 0.2283], ["Mg", 0.0821, 0.487, 0.5148], ["N", 0.5131, 0.1197, 0.217], ["O", 0.8853, 0.9886, 0.4777], ["N", 0.6137, 0.0591, 0.0152], ["O", 0.2115, 0.9107, 0.7774], ["O", 0.6698, 0.6093, 0.9995], ["O", 0.3753, 0.1946, 0.9723], ["O", 0.2691, 0.1242, 0.7363], ["N", 0.9222, 0.7155, 0.8519], ["O", 0.5817, 0.4732, 0.626], ["Mg", 0.5282, 0.2624, 0.988], ["Mg", 0.1168, 0.2399, 0.7066], ["Mg", 0.1192, 0.9126, 0.1578], ["O", 0.106, 0.5441, 0.191], ["Mg", 0.4045, 0.1328, 0.6184], ["Mg", 0.213, 0.223, 0.0082], ["O", 0.7411, 0.1816, 0.8205], ["Si", 0.7209, 0.484, 0.6327], ["Si", 0.2954, 0.5909, 0.919], ["O", 0.905, 0.4039, 0.236], ["N", 0.1859, 0.3481, 0.5939], ["O", 0.9433, 0.6997, 0.1167], ["O", 0.6308, 0.3856, 0.3716], ["O", 0.1625, 0.5627, 0.8851], ["Mg", 0.7541, 0.8772, 0.4949], ["Mg", 0.61, 0.2582, 0.7279], ["Mg", 0.5894, 0.6418, 0.5651], ["Mg", 0.5855, 0.8848, 0.9893]]}, "structure_after_r2scan": {"lattice_angstrom": [[11.164, -0.201, 0.063], [-0.201, 11.991, -0.019], [0.063, -0.019, 12.087]], "sites_fractional": [["O", 0.5802, 0.102, 0.6577], ["O", 0.3026, 0.6808, 0.8356], ["O", 0.9427, 0.188, 0.3005], ["Mg", 0.2727, 0.8861, 0.645], ["O", 0.6523, 0.7947, 0.6192], ["Mg", 0.0457, 0.3896, 0.9036], ["Mg", 0.9795, 0.3609, 0.6137], ["Si", 0.631, 0.1109, 0.1677], ["Si", 0.1745, 0.0287, 0.8062], ["O", 0.143, 0.7811, 0.9803], ["O", 0.7373, 0.1756, 0.4886], ["Mg", 0.8464, 0.7214, 0.4753], ["Mg", 0.6464, 0.8981, 0.3253], ["O", 0.6226, 0.3812, 0.8351], ["Mg", 0.5335, 0.3508, 0.5024], ["Mg", 0.4911, 0.8924, 0.546], ["O", 0.963, 0.292, 0.7622], ["Mg", 0.3009, 0.8252, 0.9217], ["O", 0.4944, 0.6434, 0.1329], ["Mg", 0.4005, 0.1937, 0.3619], ["Mg", 0.895, 0.288, 0.0796], ["O", 0.7267, 0.2226, 0.1285], ["O", 0.3356, 0.5115, 0.6485], ["O", 0.3172, 0.4095, 0.1875], ["O", 0.112, 0.9576, 0.3063], ["Mg", 0.6335, 0.322, 0.2242], ["N", 0.9625, 0.3682, 0.4419], ["O", 0.7768, 0.5456, 0.7374], ["Mg", 0.5052, 0.4798, 0.7555], ["O", 0.3519, 0.9907, 0.5431], ["O", 0.3238, 0.6296, 0.347], ["O", 0.1106, 0.3578, 0.0711], ["Mg", 0.6637, 0.4241, 0.9852], ["Si", 0.0675, 0.7654, 0.558], ["Mg", 0.9163, 0.6412, 0.6985], ["O", 0.0617, 0.0716, 0.7322], ["O", 0.1284, 0.8954, 0.542], ["N", 0.6426, 0.8603, 0.8351], ["Si", 0.0213, 0.0561, 0.0286], ["Mg", 0.4181, 0.5093, 0.0686], ["Si", 0.4418, 0.6982, 0.3881], ["Si", 0.5673, 0.7881, 0.7377], ["Mg", 0.9807, 0.8823, 0.3821], ["N", 0.4255, 0.305, 0.6832], ["O", 0.1818, 0.2929, 0.8703], ["Mg", 0.6713, 0.0234, 0.7719], ["Mg", 0.3842, 0.4802, 0.339], ["N", 0.6272, 0.9746, 0.4736], ["O", 0.5472, 0.4034, 0.1061], ["O", 0.9825, 0.9317, 0.0729], ["N", 0.9276, 0.7921, 0.6135], ["N", 0.0378, 0.7025, 0.4325], ["Mg", 0.8042, 0.3546, 0.8097], ["O", 0.4351, 0.8417, 0.7043], ["Mg", 0.8153, 0.589, 0.8965], ["N", 0.8609, 0.4283, 0.97], ["Mg", 0.8225, 0.8339, 0.7729], ["Mg", 0.1604, 0.5098, 0.6775], ["Mg", 0.7428, 0.138, 0.9814], ["Si", 0.6151, 0.104, 0.5193], ["O", 0.2201, 0.769, 0.1968], ["O", 0.5045, 0.1827, 0.4857], ["Mg", 0.2214, 0.9947, 0.4354], ["O", 0.1218, 0.3303, 0.2825], ["N", 0.9253, 0.1443, 0.9783], ["O", 0.4292, 0.7343, 0.518], ["Mg", 0.825, 0.7478, 0.2015], ["O", 0.2291, 0.1516, 0.3875], ["O", 0.8302, 0.99, 0.7101], ["O", 0.3843, 0.471, 0.888], ["Mg", 0.9837, 0.9713, 0.6189], ["Mg", 0.1384, 0.6629, 0.0935], ["N", 0.3602, 0.368, 0.4574], ["O", 0.1697, 0.7148, 0.6461], ["Mg", 0.1008, 0.1193, 0.2796], ["Mg", 0.3586, 0.6745, 0.6748], ["O", 0.0027, 0.5245, 0.6275], ["Si", 0.3259, 0.377, 0.6009], ["O", 0.408, 0.8865, 0.0353], ["Mg", 0.969, 0.7883, 0.9931], ["O", 0.2663, 0.5775, 0.0282], ["Mg", 0.1828, 0.3021, 0.4442], ["Si", 0.6377, 0.65, 0.1079], ["Mg", 0.8917, 0.5221, 0.1225], ["Mg", 0.163, 0.6699, 0.315], ["Mg", 0.1133, 0.733, 0.8212], ["N", 0.7826, 0.5684, 0.5032], ["O", 0.1175, 0.1067, 0.1221], ["O", 0.7827, 0.3628, 0.6248], ["O", 0.8073, 0.8125, 0.3465], ["Mg", 0.9037, 0.1347, 0.8006], ["O", 0.4841, 0.8049, 0.3122], ["O", 0.1393, 0.0463, 0.9355], ["O", 0.7283, 0.594, 0.2027], ["O", 0.6822, 0.7823, 0.1102], ["Mg", 0.8195, 0.0874, 0.3747], ["Mg", 0.6903, 0.5372, 0.3562], ["O", 0.5291, 0.6532, 0.7303], ["Mg", 0.3527, 0.296, 0.8507], ["Mg", 0.7854, 0.3261, 0.4642], ["Si", 0.9721, 0.3222, 0.3131], ["Mg", 0.433, 0.0575, 0.041], ["Si", 0.1684, 0.4161, 0.1799], ["O", 0.5392, 0.5995, 0.3949], ["Mg", 0.3933, 0.7777, 0.1656], ["O", 0.7066, 0.038, 0.2558], ["Mg", 0.9705, 0.5369, 0.4712], ["N", 0.5057, 0.1767, 0.2205], ["O", 0.9077, 0.9938, 0.475], ["N", 0.61, 0.0432, 0.0451], ["O", 0.2006, 0.897, 0.792], ["O", 0.6686, 0.5917, 0.9908], ["O", 0.3635, 0.2021, 0.9964], ["O", 0.2859, 0.1052, 0.7607], ["N", 0.9258, 0.7201, 0.8479], ["O", 0.593, 0.4791, 0.6045], ["Mg", 0.4251, 0.2843, 0.1202], ["Mg", 0.133, 0.235, 0.7324], ["Mg", 0.1357, 0.8995, 0.1558], ["O", 0.1209, 0.538, 0.2121], ["Mg", 0.3973, 0.1327, 0.6288], ["Mg", 0.1873, 0.2147, 0.0072], ["O", 0.7286, 0.176, 0.825], ["Si", 0.7397, 0.4921, 0.6179], ["Si", 0.2744, 0.5598, 0.8959], ["O", 0.9, 0.3872, 0.2174], ["N", 0.1745, 0.3419, 0.6104], ["O", 0.9534, 0.6809, 0.1175], ["O", 0.6517, 0.3788, 0.3737], ["O", 0.1441, 0.5251, 0.842], ["Mg", 0.7677, 0.923, 0.5607], ["Mg", 0.5973, 0.2523, 0.7394], ["Mg", 0.5835, 0.6414, 0.5619], ["Mg", 0.5993, 0.882, 0.9997]]}, "run_times": ["r²SCAN and HSE06 on the channel's crystal in our DFT code (8 atoms): 8 s on 16 vCPUs (Intel Xeon).", "melt, quench and vibrations of the glass with PET-MAD, 6 runs (134 atoms): 1,095 to 1,670 s each on 4 vCPUs (Intel Xeon).", "r²SCAN relaxation of the glass in our DFT code, 6 runs (134 atoms): 159 to 777 s each on 16 vCPUs (AMD EPYC, Intel Xeon).", "levels of the glass in our DFT code, once with HSE06 and twice with dielectric-dependent PBE0, 6 runs (134 atoms): 255 to 763 s each on 16 vCPUs (AMD EPYC, Intel Xeon).", "melt and quench of the insulator on the channel with PET-MAD, 10 runs (304 atoms): 1,289 to 2,109 s each on 16 vCPUs (AMD EPYC).", "r²SCAN relaxation of the stack in our DFT code, 10 runs (400 atoms): 158 to 415 s each on 16 vCPUs (AMD EPYC, Intel Xeon)."]}